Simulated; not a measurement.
{"formula": "Ag2MgSnSe4", "space_group": "I-42m", "property": "Mössbauer parameters", "of": {"nucleus": "119Sn"}, "method": {"name": "r²SCAN+rVV10", "program": "dft", "known_error": "In our tests its isomer shifts missed 27 measured ones by 0.12 mm/s on average, and its splittings were typically a quarter off, and too large for tin(II)."}, "notes": ["The parameters are for atoms at rest. Velocities are for the γ ray of 23.87 keV. The splitting has the sign of eQVzz, for the excited level's tabulated quadrupole moment Q of −132 mb (Stone, IAEA, INDC(NDS)-0833, 2021).", "The isomer shift is against CaSnO₃ or SnO₂, from the density at the nucleus by a straight line that is fitted to the measured shifts of 27 sites. How well it ranks similar crystals hasn't been tested.", "Spin–orbit coupling is left out, which can move the gradients at and beside Sn. In our tests it moved some heavy elements' by next to nothing, and Bi's in Bi₂Se₃ by over half.", "The remaining notes are on the crystal's structure and ground state.", "r²SCAN+rVV10 puts Cu's and Ag's filled d levels too high, so such a compound's gap is typically 0.6 to 1.1 eV too narrow, and can close."], "caution": "The crystal's structure or ground state is in some doubt; see the notes after the results.", "structure": {"cell": {"a": 5.906, "c": 12.373}, "sites": [["Ag", "4d", 0, 0.5, 0.25], ["Mg", "2a", 0, 0, 0], ["Sn", "2b", 0, 0, 0.5], ["Se", "8i", 0.2475, 0.2475, 0.3788]], "relaxed_in": "r²SCAN+rVV10", "starting_structure": "a calculated one, made by putting other elements into a structure from the Materials Project or the Crystallography Open Database and relaxing it with the learned potential PET-OMat"}, "values": {"sites": {"Sn": {"isomer_shift_mm_per_s": 1.65, "quadrupole_splitting_mm_per_s": -0.13, "Vzz_1e21_V_per_m2": 1.61, "asymmetry": 0, "Vzz_axis": "along c"}}}, "ground_state": {"method": "r²SCAN+rVV10", "program": "dft", "energy_above_hull_meV_per_atom": 32, "magnetic_order": "none"}, "notes_on_the_results": {"notes": ["By Löwdin's projections, Sn's valence shell holds 1.27 s and 2.02 p electrons, of which the p orbital along the axis of Vzz holds 0.65 electrons, and the two across it 0.68 each on average. These counts move charge from anions to cations, so they compare only between sites with like neighbours, and to about 0.03 electron. In our tests an imbalance of under 0.2 electron followed the gradient poorly. In a few test crystals an s electron was worth about +3.6 mm/s of shift, and a p electron −0.4.", "The remaining notes are on the crystal's structure and ground state.", "Another structure of this formula, one from Alexandria in space group I-4, lies 13 meV per atom below the crystal."]}, "run_times": {"this_property": ["r²SCAN+rVV10 single point with electric field gradients (8 atoms, 200 k-points): 22 s on 4 vCPUs (AMD EPYC).", "r²SCAN+rVV10 single point (8 atoms, 200 k-points): 25 s on 4 vCPUs (AMD EPYC).", "Together these used 3.1 vCPU-minutes."]}}